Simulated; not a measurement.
{"formula": "Sr2Ni3P3", "space_group": "Immm", "property": "electric field gradients and quadrupole couplings", "method": {"name": "r²SCAN", "program": "our DFT code", "known_error": "In our tests on 74 crystals, 83 quadrupole couplings of various elements lay typically 10% from the measured ones, and within 25% four times in five, though small ones can be far off."}, "notes": ["The gradients are for atoms at rest. Vzz is the tensor's principal value of largest size. A coupling is the size of eQVzz/h, for the isotope's tabulated quadrupole moment Q (Stone, IAEA, INDC(NDS)-0833, 2021). A site's number counts its element's sites in the structure's order.", "The gradient at Ni1, Ni2, Ni3 and Ni4 is less sure than the known error says. In our repeats of gradients over 0.3 × 10²¹ V/m² that passed our other checks, our DFT code's and VASP's sizes differed by over a quarter at 17 of 48 sites of Ni and 12 of 44 of Ir, against 4% of all others."], "caution": "Some of these results are doubtful; see the notes after them.", "structure": {"cell": {"a": 3.957, "b": 4.103, "c": 33.357}, "sites": [["Sr", "4i", 0, 0, 0.1763], ["Sr", "4j", 0.5, 0, 0.0714], ["Ni", "2a", 0, 0, 0], ["Ni", "2c", 0.5, 0.5, 0], ["Ni", "4j", 0.5, 0, 0.2505], ["Ni", "4j", 0.5, 0, 0.392], ["P", "4i", 0, 0, 0.2825], ["P", "4i", 0, 0, 0.3617], ["P", "4j", 0.5, 0, 0.4612]], "relaxed_in": "r²SCAN", "starting_structure": "a guess, made by putting other elements into another crystal's structure, and relaxing or resizing it with learned potentials"}, "values": {"sites": {"Sr1": {"Vzz_1e21_V_per_m2": 1.32, "asymmetry": 0.56, "isotope": "87Sr", "quadrupole_coupling_size_MHz": 9.75, "highest_NQR_line_MHz": 1.58}, "Sr2": {"Vzz_1e21_V_per_m2": 3.29, "asymmetry": 0.18, "isotope": "87Sr", "quadrupole_coupling_size_MHz": 24.3, "highest_NQR_line_MHz": 4.04}, "Ni1": {"Vzz_1e21_V_per_m2": -5.98, "asymmetry": 0.17, "Vzz_axis": "along a", "isotope": "61Ni", "quadrupole_coupling_size_MHz": 23.4, "highest_NQR_line_MHz": 11.8}, "Ni2": {"Vzz_1e21_V_per_m2": -5.87, "asymmetry": 0.25, "Vzz_axis": "along b", "isotope": "61Ni", "quadrupole_coupling_size_MHz": 23.0, "highest_NQR_line_MHz": 11.6}, "Ni3": {"Vzz_1e21_V_per_m2": 1.54, "asymmetry": 0.35, "Vzz_axis": "along c", "isotope": "61Ni", "quadrupole_coupling_size_MHz": 6.05, "highest_NQR_line_MHz": 3.09}, "Ni4": {"Vzz_1e21_V_per_m2": -3.74, "asymmetry": 0.91, "Vzz_axis": "along a", "isotope": "61Ni", "quadrupole_coupling_size_MHz": 14.6, "highest_NQR_line_MHz": 8.27}, "P1": {"Vzz_1e21_V_per_m2": 7.12, "asymmetry": 0.26}, "P2": {"Vzz_1e21_V_per_m2": 9.29, "asymmetry": 0.16}, "P3": {"Vzz_1e21_V_per_m2": 2.9, "asymmetry": 0.27}}}, "ground_state": {"method": "r²SCAN", "program": "our DFT code", "energy_above_hull_meV_per_atom": 93, "magnetic_order": "none"}, "notes_on_the_results": {"notes": ["By Löwdin's projections, Ni1's d orbitals hold 8.90 electrons, and dxy + dx²−y² − (dxz + dyz)/2 − dz² is −0.31, with z along the axis of Vzz; Ni2's d orbitals hold 8.89 electrons, and dxy + dx²−y² − (dxz + dyz)/2 − dz² is −0.34, with z along the axis of Vzz; Ni4's d orbitals hold 8.93 electrons, and dxy + dx²−y² − (dxz + dyz)/2 − dz² is +0.12, with z along the axis of Vzz. These counts move charge from anions to cations, so they compare only between sites with like neighbours, and to about 0.03 electron. A positive imbalance makes Vzz more positive, but uneven p orbitals, which aren't counted, often outweigh it.", "At Sr1, Sr2, P1, P2 and P3, a coarser mesh of k-points may change the gradient by up to a quarter, or by 0.04 × 10²¹ V/m² where it is small.", "Where the asymmetry is near 1, Vzz's sign and axis say little."]}, "run_times": {"this_property": ["Our DFT code, r²SCAN single point with electric field gradients, 2 runs (16 atoms): 21 s (324 k-points) and 38 s (768 k-points) on 16 vCPUs (AMD EPYC).", "Our DFT code, r²SCAN single point (16 atoms, 324 k-points): 28 s on 16 vCPUs (AMD EPYC).", "Together these used 23 vCPU-minutes."]}}